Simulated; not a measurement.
{"material": "amorphous Sb₄₉Si₁₁Te₄₀", "family": "selector and phase-change alloys", "design": {"base": "Sb", "second": "Si", "second_percent": 11, "third": "Te", "third_percent": 40, "fourth": null, "fourth_percent": 0}, "nominal_atomic_percent": {"Sb": 49.0, "Si": 11.0, "Te": 40.0}, "method": "A learned potential (a NEP) cooled 6 melts of about 100 atoms (starting temperature 1200 K) at 0.7 K/ps, under 0.3 GPa, and another, PET-MAD, annealed them. r²SCAN+rVV10 then relaxed each glass's atoms and volume at 0 K. The melts were cooled under a load, which was chosen to bring six trial glasses near their measured densities. So fast a quench leaves more disorder than a real glass has, and the composition may really crystallise or unmix. The cells were relaxed in r²SCAN+rVV10 at one k-point, without spin, first by VASP and then more tightly by our DFT code, which moved a cell's atoms by up to 1.38 Å. The density, the neighbours, the spectrum and HSE06's levels are our DFT code's, of the cells as it left them. The moduli, the formation energy and any dielectric constant are VASP's, of the cells as VASP had left them. A cell counts as relaxed if no force is over 0.15 eV/Å. A learned potential proposes how the ions follow a strain or a field, and directions in which it slides are pinned. That can leave one cell's modulus a fifth too high. The moduli are Voigt's averages, an upper bound. Neighbours are counted within 0.4 Å of the sum of their covalent radii but not across four-membered rings, and their means are over the atoms. The mean bond length averages each kind of bond's median. The formation energy is from the elements' crystals and molecules, whose runs had their own cutoff and k-meshes, with no correction. The electrons' responses are plain r²SCAN's. The spectrum is our DFT code's, of independent electrons on a 2×2×2 mesh, with the empty bands raised by HSE06's shift. Tauc's line is fitted where α is 100,000 to 400,000 per cm. The index is at 1550 nm, from that spectrum alone. The index leaves out the defects' absorption, below the Tauc gap or under 0.25 eV in r²SCAN. A nearly gapless cell's index can be a fifth from the others'. The gap between a cell's HSE06 levels is left out where its gap at Γ in r²SCAN+rVV10 is under 0.25 eV, as such a cell may have a lower state with spin.", "check_against_measurements": {"summary": "Against measurements on chalcogenide films and glasses, this method's mean error, and its root-mean-square error in a change, were: density 3% low and 4% (32 cases, and 1 with no value); Young's modulus 14% low and 20% (32 cases); index 7% high and 11% (18 cases); dielectric constant κ 4% high and 24% (8 cases, and 2 with no value); Tauc gap 22% low and 29% (27 cases). Over amorphous materials of all sorts, they were 1% high and 2% for 50 bond lengths, and 1% high and 13% for 53 coordination numbers. Between like materials the Tauc gap did no better than predicting no change. There were too few cases to judge dielectric constant κ. No formation energy or thermal conductivity was compared. The check didn't have our DFT code's relaxation, spectra and levels, so the errors with those are untested.", "properties": {"density": {"bar": "met", "least_change_taken_as_resolved": "10%"}, "Young's modulus": {"bar": "missed, with an error in a change of 20%, against a bar of 13% and 44% for predicting no change", "least_change_taken_as_resolved": "22%"}, "refractive index": {"bar": "missed, with an error in a change of 11%, against a bar of 3.5% and 22% for predicting no change", "least_change_taken_as_resolved": "13%"}, "mean bond length": {"bar": "missed, with an error in a change of 2.7% among films, against a bar of 2% and 22% for predicting no change", "least_change_taken_as_resolved": "4%"}, "mean coordination number": {"bar": "missed, with an error in a change of 13% (15% among films), against a bar of 10% and 69% for predicting no change", "least_change_taken_as_resolved": "17%"}}, "failed": {"Tauc gap, between like materials": "an error in a change of 29%, against a bar of 9% and 24% for predicting no change"}}, "density_g_per_cm3": {"mean": 5.617, "standard_error": 0.012, "cells": 6}, "youngs_modulus_gpa": null, "refractive_index": {"mean": 4.931, "standard_error": 0.078, "cells": 6}, "tauc_gap_ev": {"mean": 0.523, "standard_error": 0.026, "cells": 6}, "mean_coordination": {"mean": 2.82, "standard_error": 0.02, "cells": 6}, "mean_bond_length_angstrom": {"mean": 2.792, "standard_error": 0.001, "cells": 6}, "formation_energy_ev_per_atom": {"mean": 0.062, "standard_error": 0.002, "cells": 6}, "reuss_lower_bound_on_youngs_modulus_gpa": null, "neighbours": {"Sb": {"Sb": {"number": 1.714, "median_distance_angstrom": 2.914}, "Si": {"number": 0.238, "median_distance_angstrom": 2.624}, "Te": {"number": 1.207, "median_distance_angstrom": 2.87}}, "Si": {"Sb": {"number": 1.061, "median_distance_angstrom": 2.624}, "Si": {"number": 0.818, "median_distance_angstrom": 2.358}, "Te": {"number": 2.121, "median_distance_angstrom": 2.54}}, "Te": {"Sb": {"number": 1.479, "median_distance_angstrom": 2.87}, "Si": {"number": 0.583, "median_distance_angstrom": 2.54}}}, "spectrum": {"note": "Near and below the gap it includes the defect states that so fast a quench leaves. There one cell's transition can dominate, and so coarse a mesh can exaggerate it. Points that those lowest transitions dominate are left out.", "photon_energy_ev": [1.0, 1.5, 2.0, 2.5, 3.0, 3.5], "epsilon_2": [9.144, 15.809, 19.759, 20.696, 19.171, 16.385]}, "each_cells_hse06_gap_between_levels_at_gamma_ev": null, "hse06_shift_of_the_spectrum_ev": 0.228, "each_cells_refractive_index": [5.034, 4.972, 5.195, 4.677, 4.768, 4.945], "notes_on_the_results": {"why_null": "Values of each_cells_hse06_gap_between_levels_at_gamma_ev, youngs_modulus_gpa and reuss_lower_bound_on_youngs_modulus_gpa that aren't known to be sound are left out.", "remarks": ["Cell 1 gave no response to a field. As VASP had left it, its Born charges missed their sum rule by over 0.1 e an atom, as a stalled run's can, and it is left out.", "Cell 2 gave no response to a field. As VASP had left it, its gap in r²SCAN is under 0.25 eV, which is too narrow for a finite field.", "Cell 3 gave no response to a field. As VASP had left it, its gap in r²SCAN is under 0.25 eV, which is too narrow for a finite field.", "Cell 4 gave no response to a field. As VASP had left it, its gap in r²SCAN is under 0.25 eV, which is too narrow for a finite field.", "HSE06's highest filled and lowest empty levels at Γ may be a defect's.", "HSE06's shift is how much further apart it puts the six levels on each side of the gap, on average, than r²SCAN does.", "Tauc's line is fitted to the cells' mean r²SCAN spectrum of independent electrons, raised by HSE06's shift, where α is 100,000 to 400,000 cm⁻¹.", "The cells that have a spectrum have a mean density of 5.617 g/cm³.", "These cells' mean spectrum absorbs at the index's wavelength (α is about 50,000 cm⁻¹), so that figure is the real part."]}, "run_times": ["melt and quench on a learned NEP in LAMMPS, and an anneal on PET-MAD-S 1.6, 6 runs (98 to 102 atoms): 1,244 to 1,306 s each on 4 vCPUs (AMD EPYC).", "r²SCAN+rVV10 relaxation in our DFT code, 6 runs (98 to 102 atoms): 62 to 149 s each on 8 vCPUs (AMD EPYC).", "r²SCAN optical spectrum and HSE06 levels in our DFT code, 6 runs (98 to 102 atoms): 122 to 331 s each on 16 vCPUs (AMD EPYC, Intel Xeon)."]}